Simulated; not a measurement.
{"material": "monolayer PbI₂ on Cu(111)", "family": "contacts to monolayer semiconductors", "design": {"channel": "PbI2", "contact": "Cu", "face": null}, "system": "monolayer PbI₂ on Cu(111)", "channel": "PbI₂", "contact": "Cu", "contact_structure": "fcc", "contact_face": "(111)", "method": "One unstrained sheet on a slab of the contact, relaxed in r²SCAN+rVV10 by our DFT code, with 0.1 eV of Gaussian smearing, from a structure that the learned potential PET-MAD had chosen and relaxed. The Fermi level and the electrostatic potential are from r²SCAN+rVV10 single points in our DFT code. The work of separation is from r²SCAN+rVV10 single points on the whole and its two parts, in our DFT code. The free sheet's HSE06 band edges, from our DFT code, with spin–orbit shifts from HSE06 runs with and without the coupling in our DFT code, are placed by the electrostatic potential at the sheet's innermost atoms. The values are the cells' weighted mean. The sheet can shift the work function even of this contact's underside, so that is taken from a single point on each bare slab, with the contact's atoms left in place, in r²SCAN+rVV10 in our DFT code. The change in the vacuum level is counted from that bare underside too, so it includes any change that the sheet makes by moving the contact's top atoms. The check against measurements used spin–orbit shifts from r²SCAN+rVV10 in VASP, and wasn't repeated with the shifts that are used here.", "check_against_measurements": {"summary": "Against published spectra of 18 monolayers on clean conductors (such as those of Bruix et al.), hole barriers were 0.20 eV off (root mean square, and 0.64 at worst), and the change from one channel to another 0.13 eV off, while three monolayer transistors' electron barriers (Xing et al. and Liu et al.) were 0.16 to 0.63 eV under the calculated ones. The change from one contact to another is much less sure: in those spectra it was 0.23 eV off, no better than predicting no change (0.20), and in devices, mostly of thicker flakes that were calculated as one sheet, it was 0.34 eV off against 0.42, a gain that rests on one laboratory's series, with only 5 of 14 large calculated changes measured at half their size or more. One more measured contact gave no result, as its relaxation didn't settle. A later comparison, with one spectrum each of MoSSe, WSSe, PtTe₂, phosphorene, arsenene and PbI₂ (such as that of Sakano et al.), was worse: their hole barriers were 0.38 eV off (0.73 for phosphorene), and a change of channel 0.41 eV, against 0.73 for predicting none. Beyond those, only the dichalcogenides of Mo and W, PtSe₂, InSe and GaSe were compared. The other properties, the metallic compounds and most of the other contacts weren't.", "properties": {"electron barrier": {"bar": "missed, with an error of 0.23 eV in a change of contact in spectra, against 0.20 for predicting no change, though it met the bar in devices and, over all the spectra, for a change of channel", "least_change_taken_as_resolved": "0.45 eV"}, "hole barrier": {"bar": "missed, with an error of 0.23 eV in a change of contact in spectra, against 0.20 for predicting no change, though it met the bar in devices and, over all the spectra, for a change of channel", "least_change_taken_as_resolved": "0.45 eV"}}, "failed": {"a barrier's change between two contacts, against spectra": "an error in a change of 0.23 eV, against a bar of 0.40 and 0.20 for predicting no change, though it beat that against devices"}}, "limits": "This is an ideal, clean and static contact to an undoped sheet, unlike a metal that is evaporated straight onto one. The free sheet's edges are moved rigidly, which leaves out the contact's screening of the gap and the mixing of their states. Barriers read from transistors can be far lower. Only pure Fe, Co and Ni have spin, and no charge density wave is looked for, though a contact's free top layer can relax into one. A thin slab's work function and the change in its vacuum level swing with its thickness, and the sheet can settle differently on each slab. Here the two slabs' changes are 0.01 eV apart (0.2% of the work function).", "caution": "Some of these results are doubtful; see the notes after them.", "definitions": "The electron barrier is the sheet's conduction edge less the Fermi level, and the hole barrier the Fermi level less its valence edge. The spacing is between the two facing planes of atoms. The work of separation parts the two without letting either relax.", "free_sheet": {"structure": "1T", "lattice_A": [4.556, 4.556], "ionisation_energy_eV": 6.732, "electron_affinity_eV": 4.278}, "values": {"electron_barrier_eV": -0.239, "hole_barrier_eV": 2.693, "work_function_of_slab_underside_eV": 4.917, "vacuum_level_change_on_adding_sheet_eV": -0.932, "rigid_work_of_separation_J_per_m2": 0.417, "spacing_between_outer_planes_A": 2.837}, "cells": [{"contact_thickness": "5 planes", "contact_strains": [0.0036, 0.0036], "area_A2": 71.9, "weight": 0.5, "values": {"electron_barrier_eV": -0.24, "hole_barrier_eV": 2.694, "work_function_of_slab_underside_eV": 4.907, "vacuum_level_change_on_adding_sheet_eV": -0.927, "rigid_work_of_separation_J_per_m2": 0.423, "spacing_between_outer_planes_A": 2.83}, "largest_force_eV_per_A": 0.017, "structure_from_learned_potential": {"cell_A": [[9.111, 0.0, 0.0], [-4.556, 7.891, 0.0], [0.0, 0.0, 28.844]], "symbols": ["I", "Pb", "I", "I", "Pb", "I", "I", "Pb", "I", "I", "Pb", "I", "Cu", "Cu", "Cu", "Cu", "Cu", "Cu", "Cu", "Cu", "Cu", "Cu", "Cu", "Cu", "Cu", "Cu", "Cu", "Cu", "Cu", "Cu", "Cu", "Cu", "Cu", "Cu", "Cu", "Cu", "Cu", "Cu", "Cu", "Cu", "Cu", "Cu", "Cu", "Cu", "Cu", "Cu", "Cu", "Cu", "Cu", "Cu", "Cu", "Cu", "Cu", "Cu", "Cu", "Cu", "Cu", "Cu", "Cu", "Cu", "Cu", "Cu", "Cu", "Cu", "Cu", "Cu", "Cu", "Cu", "Cu", "Cu", "Cu", "Cu", "Cu", "Cu", "Cu", "Cu", "Cu"], "positions_A": [[2.154, 5.591, 21.752], [2.157, 8.248, 19.917], [4.434, 6.947, 17.964], [-0.122, 9.571, 21.799], [-0.128, 12.166, 19.878], [2.153, 10.846, 17.896], [6.71, 5.573, 21.79], [6.688, 8.234, 19.962], [8.96, 6.902, 18.054], [4.411, 9.541, 21.844], [4.412, 12.143, 19.905], [6.714, 10.821, 17.955], [0.002, 0.005, 15.201], [2.449, 0.606, 15.144], [0.694, 2.433, 15.173], [-1.043, 4.258, 15.16], [-2.8, 6.068, 15.146], [4.896, 1.221, 15.143], [3.151, 3.037, 15.201], [1.402, 4.868, 15.156], [-0.353, 6.686, 15.215], [7.354, 1.818, 15.187], [5.601, 3.651, 15.189], [3.851, 5.466, 15.176], [2.097, 7.292, 15.15], [3.504, 6.879, 13.136], [-3.154, 7.486, 13.136], [-0.35, 1.416, 13.136], [7.009, 3.237, 13.136], [5.257, 5.058, 13.136], [3.855, 0.202, 13.136], [2.103, 2.023, 13.136], [0.35, 3.844, 13.136], [-1.402, 5.665, 13.136], [6.308, 0.809, 13.136], [4.556, 2.63, 13.136], [2.804, 4.451, 13.136], [1.051, 6.272, 13.136], [2.453, 5.868, 11.091], [4.906, 6.474, 11.091], [7.71, 0.405, 11.091], [5.958, 2.226, 11.091], [4.205, 4.046, 11.091], [-1.752, 7.081, 11.091], [1.051, 1.012, 11.091], [-0.701, 2.833, 11.091], [-2.453, 4.654, 11.091], [0.701, 7.688, 11.091], [3.504, 1.619, 11.091], [1.752, 3.44, 11.091], [0.0, 5.26, 11.091], [1.402, 4.856, 9.04], [3.855, 5.463, 9.04], [2.103, 7.284, 9.04], [4.906, 1.214, 9.04], [3.154, 3.035, 9.04], [-2.804, 6.07, 9.04], [0.0, 0.0, 9.04], [7.359, 1.821, 9.04], [5.607, 3.642, 9.04], [-0.35, 6.677, 9.04], [2.453, 0.607, 9.04], [0.701, 2.428, 9.04], [-1.051, 4.249, 9.04], [0.35, 3.844, 7.0], [2.804, 4.451, 7.0], [1.051, 6.272, 7.0], [3.855, 0.202, 7.0], [2.103, 2.023, 7.0], [5.257, 5.058, 7.0], [3.504, 6.879, 7.0], [6.308, 0.809, 7.0], [4.556, 2.63, 7.0], [-1.402, 5.665, 7.0], [-3.154, 7.486, 7.0], [-0.35, 1.416, 7.0], [7.009, 3.237, 7.0]]}, "structure_after_dft": {"cell_A": [[9.111, 0.0, 0.0], [-4.556, 7.891, 0.0], [0.0, 0.0, 28.844]], "symbols": ["I", "Pb", "I", "I", "Pb", "I", "I", "Pb", "I", "I", "Pb", "I", "Cu", "Cu", "Cu", "Cu", "Cu", "Cu", "Cu", "Cu", "Cu", "Cu", "Cu", "Cu", "Cu", "Cu", "Cu", "Cu", "Cu", "Cu", "Cu", "Cu", "Cu", "Cu", "Cu", "Cu", "Cu", "Cu", "Cu", "Cu", "Cu", "Cu", "Cu", "Cu", "Cu", "Cu", "Cu", "Cu", "Cu", "Cu", "Cu", "Cu", "Cu", "Cu", "Cu", "Cu", "Cu", "Cu", "Cu", "Cu", "Cu", "Cu", "Cu", "Cu", "Cu", "Cu", "Cu", "Cu", "Cu", "Cu", "Cu", "Cu", "Cu", "Cu", "Cu", "Cu", "Cu"], "positions_A": [[2.156, 5.593, 21.802], [2.158, 8.237, 19.932], [4.429, 6.931, 17.971], [-0.127, 9.558, 21.81], [-0.128, 12.167, 19.909], [2.158, 10.854, 17.963], [6.702, 5.583, 21.812], [6.694, 8.23, 19.945], [8.973, 6.904, 18.017], [4.42, 9.536, 21.84], [4.422, 12.158, 19.939], [6.706, 10.846, 17.971], [0.002, 0.003, 15.173], [2.452, 0.603, 15.131], [0.692, 2.425, 15.147], [-1.047, 4.252, 15.137], [-2.801, 6.064, 15.137], [4.905, 1.216, 15.134], [3.157, 3.032, 15.172], [1.402, 4.856, 15.136], [-0.352, 6.676, 15.187], [7.361, 1.814, 15.161], [5.602, 3.644, 15.16], [3.853, 5.457, 15.147], [2.1, 7.284, 15.134], [3.504, 6.879, 13.126], [-3.154, 7.486, 13.126], [-0.35, 1.416, 13.126], [7.009, 3.237, 13.126], [5.257, 5.058, 13.126], [3.855, 0.202, 13.126], [2.103, 2.023, 13.126], [0.35, 3.844, 13.126], [-1.402, 5.665, 13.126], [6.308, 0.809, 13.126], [4.556, 2.63, 13.126], [2.804, 4.451, 13.126], [1.051, 6.272, 13.126], [2.453, 5.868, 11.086], [4.906, 6.474, 11.086], [7.71, 0.405, 11.086], [5.958, 2.226, 11.086], [4.205, 4.046, 11.086], [-1.752, 7.081, 11.086], [1.051, 1.012, 11.086], [-0.701, 2.833, 11.086], [-2.453, 4.654, 11.086], [0.701, 7.688, 11.086], [3.504, 1.619, 11.086], [1.752, 3.44, 11.086], [0.0, 5.26, 11.086], [1.402, 4.856, 9.042], [3.855, 5.463, 9.042], [2.103, 7.284, 9.042], [4.906, 1.214, 9.042], [3.154, 3.035, 9.042], [-2.804, 6.07, 9.042], [0.0, 0.0, 9.042], [7.359, 1.821, 9.042], [5.607, 3.642, 9.042], [-0.35, 6.677, 9.042], [2.453, 0.607, 9.042], [0.701, 2.428, 9.042], [-1.051, 4.249, 9.042], [0.35, 3.844, 7.013], [2.804, 4.451, 7.013], [1.051, 6.272, 7.013], [3.855, 0.202, 7.013], [2.103, 2.023, 7.013], [5.257, 5.058, 7.013], [3.504, 6.879, 7.013], [6.308, 0.809, 7.013], [4.556, 2.63, 7.013], [-1.402, 5.665, 7.013], [-3.154, 7.486, 7.013], [-0.35, 1.416, 7.013], [7.009, 3.237, 7.013]]}}, {"contact_thickness": "6 planes", "contact_strains": [0.0036, 0.0036], "area_A2": 71.9, "weight": 0.5, "values": {"electron_barrier_eV": -0.238, "hole_barrier_eV": 2.692, "work_function_of_slab_underside_eV": 4.927, "vacuum_level_change_on_adding_sheet_eV": -0.937, "rigid_work_of_separation_J_per_m2": 0.411, "spacing_between_outer_planes_A": 2.844}, "largest_force_eV_per_A": 0.021, "structure_from_learned_potential": {"cell_A": [[9.111, 0.0, 0.0], [-4.556, 7.891, 0.0], [0.0, 0.0, 30.904]], "symbols": ["I", "Pb", "I", "I", "Pb", "I", "I", "Pb", "I", "I", "Pb", "I", "Cu", "Cu", "Cu", "Cu", "Cu", "Cu", "Cu", "Cu", "Cu", "Cu", "Cu", "Cu", "Cu", "Cu", "Cu", "Cu", "Cu", "Cu", "Cu", "Cu", "Cu", "Cu", "Cu", "Cu", "Cu", "Cu", "Cu", "Cu", "Cu", "Cu", "Cu", "Cu", "Cu", "Cu", "Cu", "Cu", "Cu", "Cu", "Cu", "Cu", "Cu", "Cu", "Cu", "Cu", "Cu", "Cu", "Cu", "Cu", "Cu", "Cu", "Cu", "Cu", "Cu", "Cu", "Cu", "Cu", "Cu", "Cu", "Cu", "Cu", "Cu", "Cu", "Cu", "Cu", "Cu", "Cu", "Cu", "Cu", "Cu", "Cu", "Cu", "Cu", "Cu", "Cu", "Cu", "Cu", "Cu", "Cu"], "positions_A": [[0.998, 3.113, 23.866], [0.997, 5.725, 21.959], [3.264, 4.404, 19.977], [-1.29, 7.036, 23.827], [-1.309, 9.668, 21.956], [1.001, 8.383, 20.024], [5.51, 3.082, 23.865], [5.513, 5.718, 21.981], [7.821, 4.359, 20.117], [3.259, 7.005, 23.904], [3.254, 9.643, 22.04], [5.502, 8.332, 20.021], [-0.004, 0.008, 17.266], [2.454, 0.612, 17.245], [0.702, 2.443, 17.215], [-1.057, 4.254, 17.28], [-2.808, 6.07, 17.214], [4.906, 1.219, 17.268], [3.15, 3.035, 17.252], [1.391, 4.869, 17.223], [-0.36, 6.681, 17.218], [7.364, 1.827, 17.211], [5.606, 3.639, 17.208], [3.861, 5.468, 17.26], [2.103, 7.283, 17.24], [3.504, 6.879, 15.2], [-3.154, 7.486, 15.2], [-0.35, 1.416, 15.2], [7.009, 3.237, 15.2], [5.257, 5.058, 15.2], [3.855, 0.202, 15.2], [2.103, 2.023, 15.2], [0.35, 3.844, 15.2], [-1.402, 5.665, 15.2], [6.308, 0.809, 15.2], [4.556, 2.63, 15.2], [2.804, 4.451, 15.2], [1.051, 6.272, 15.2], [2.453, 5.868, 13.153], [4.906, 6.474, 13.153], [7.71, 0.405, 13.153], [5.958, 2.226, 13.153], [4.205, 4.046, 13.153], [-1.752, 7.081, 13.153], [1.051, 1.012, 13.153], [-0.701, 2.833, 13.153], [-2.453, 4.654, 13.153], [0.701, 7.688, 13.153], [3.504, 1.619, 13.153], [1.752, 3.44, 13.153], [0.0, 5.26, 13.153], [1.402, 4.856, 11.095], [3.855, 5.463, 11.095], [2.103, 7.284, 11.095], [4.906, 1.214, 11.095], [3.154, 3.035, 11.095], [-2.804, 6.07, 11.095], [0.0, 0.0, 11.095], [7.359, 1.821, 11.095], [5.607, 3.642, 11.095], [-0.35, 6.677, 11.095], [2.453, 0.607, 11.095], [0.701, 2.428, 11.095], [-1.051, 4.249, 11.095], [0.35, 3.844, 9.04], [2.804, 4.451, 9.04], [1.051, 6.272, 9.04], [3.855, 0.202, 9.04], [2.103, 2.023, 9.04], [5.257, 5.058, 9.04], [3.504, 6.879, 9.04], [6.308, 0.809, 9.04], [4.556, 2.63, 9.04], [-1.402, 5.665, 9.04], [-3.154, 7.486, 9.04], [-0.35, 1.416, 9.04], [7.009, 3.237, 9.04], [-0.701, 2.833, 7.0], [1.752, 3.44, 7.0], [0.0, 5.26, 7.0], [-1.752, 7.081, 7.0], [1.051, 1.012, 7.0], [4.205, 4.046, 7.0], [2.453, 5.868, 7.0], [0.701, 7.688, 7.0], [3.504, 1.619, 7.0], [-2.453, 4.654, 7.0], [4.906, 6.474, 7.0], [7.71, 0.405, 7.0], [5.958, 2.226, 7.0]]}, "structure_after_dft": {"cell_A": [[9.111, 0.0, 0.0], [-4.556, 7.891, 0.0], [0.0, 0.0, 30.904]], "symbols": ["I", "Pb", "I", "I", "Pb", "I", "I", "Pb", "I", "I", "Pb", "I", "Cu", "Cu", "Cu", "Cu", "Cu", "Cu", "Cu", "Cu", "Cu", "Cu", "Cu", "Cu", "Cu", "Cu", "Cu", "Cu", "Cu", "Cu", "Cu", "Cu", "Cu", "Cu", "Cu", "Cu", "Cu", "Cu", "Cu", "Cu", "Cu", "Cu", "Cu", "Cu", "Cu", "Cu", "Cu", "Cu", "Cu", "Cu", "Cu", "Cu", "Cu", "Cu", "Cu", "Cu", "Cu", "Cu", "Cu", "Cu", "Cu", "Cu", "Cu", "Cu", "Cu", "Cu", "Cu", "Cu", "Cu", "Cu", "Cu", "Cu", "Cu", "Cu", "Cu", "Cu", "Cu", "Cu", "Cu", "Cu", "Cu", "Cu", "Cu", "Cu", "Cu", "Cu", "Cu", "Cu", "Cu", "Cu"], "positions_A": [[0.988, 3.088, 23.886], [0.989, 5.721, 22.017], [3.256, 4.428, 20.04], [-1.302, 7.048, 23.881], [-1.304, 9.665, 21.973], [0.982, 8.348, 20.045], [5.512, 3.072, 23.885], [5.521, 5.719, 22.011], [7.821, 4.396, 20.091], [3.262, 7.024, 23.918], [3.252, 9.65, 22.018], [5.507, 8.328, 20.045], [-0.003, -0.002, 17.232], [2.459, 0.607, 17.21], [0.703, 2.431, 17.197], [-1.05, 4.247, 17.251], [-2.804, 6.066, 17.194], [4.906, 1.216, 17.235], [3.155, 3.028, 17.216], [1.397, 4.856, 17.198], [-0.351, 6.676, 17.195], [7.364, 1.822, 17.193], [5.607, 3.638, 17.194], [3.858, 5.464, 17.226], [2.109, 7.277, 17.206], [3.504, 6.879, 15.184], [-3.154, 7.486, 15.184], [-0.35, 1.416, 15.184], [7.009, 3.237, 15.184], [5.257, 5.058, 15.184], [3.855, 0.202, 15.184], [2.103, 2.023, 15.184], [0.35, 3.844, 15.184], [-1.402, 5.665, 15.184], [6.308, 0.809, 15.184], [4.556, 2.63, 15.184], [2.804, 4.451, 15.184], [1.051, 6.272, 15.184], [2.453, 5.868, 13.141], [4.906, 6.474, 13.141], [7.71, 0.405, 13.141], [5.958, 2.226, 13.141], [4.205, 4.046, 13.141], [-1.752, 7.081, 13.141], [1.051, 1.012, 13.141], [-0.701, 2.833, 13.141], [-2.453, 4.654, 13.141], [0.701, 7.688, 13.141], [3.504, 1.619, 13.141], [1.752, 3.44, 13.141], [0.0, 5.26, 13.141], [1.402, 4.856, 11.096], [3.855, 5.463, 11.096], [2.103, 7.284, 11.096], [4.906, 1.214, 11.096], [3.154, 3.035, 11.096], [-2.804, 6.07, 11.096], [0.0, 0.0, 11.096], [7.359, 1.821, 11.096], [5.607, 3.642, 11.096], [-0.35, 6.677, 11.096], [2.453, 0.607, 11.096], [0.701, 2.428, 11.096], [-1.051, 4.249, 11.096], [0.35, 3.844, 9.049], [2.804, 4.451, 9.049], [1.051, 6.272, 9.049], [3.855, 0.202, 9.049], [2.103, 2.023, 9.049], [5.257, 5.058, 9.049], [3.504, 6.879, 9.049], [6.308, 0.809, 9.049], [4.556, 2.63, 9.049], [-1.402, 5.665, 9.049], [-3.154, 7.486, 9.049], [-0.35, 1.416, 9.049], [7.009, 3.237, 9.049], [-0.701, 2.833, 7.015], [1.752, 3.44, 7.015], [0.0, 5.26, 7.015], [-1.752, 7.081, 7.015], [1.051, 1.012, 7.015], [4.205, 4.046, 7.015], [2.453, 5.868, 7.015], [0.701, 7.688, 7.015], [3.504, 1.619, 7.015], [-2.453, 4.654, 7.015], [4.906, 6.474, 7.015], [7.71, 0.405, 7.015], [5.958, 2.226, 7.015]]}}], "notes_on_the_results": {"notes": ["a negative electron barrier means that there is none, and its size is overstated, by up to 0.62 eV, since in the slab's own method, which has no spin–orbit coupling, that band begins to fill so much later", "some of the sheet's atoms lie about a bond's length from the contact's, so mixed states may lie in its gap"]}, "run_times": ["starting structure from the learned potential PET-MAD, 2 runs (77 to 90 atoms): 60 to 72 s each on 16 vCPUs (AMD EPYC).", "r²SCAN+rVV10 relaxation in our DFT code, 2 runs (77 to 90 atoms): 261 to 364 s each on 16 vCPUs (AMD EPYC).", "r²SCAN+rVV10 single point in our DFT code, 2 runs (77 to 90 atoms): 249 to 264 s each on 60 vCPUs (AMD EPYC, Intel Xeon).", "r²SCAN+rVV10 single points on the whole and its two parts in our DFT code, 2 runs (77 to 90 atoms): 167 to 194 s each on 16 vCPUs (AMD EPYC, Intel Xeon).", "single point in r²SCAN+rVV10, in our DFT code, 2 runs (65 to 78 atoms): 114 to 304 s each on 16 vCPUs (Intel Xeon).", "HSE06 run on the free sheet of PbI₂ for its spin–orbit shifts, without the coupling, started from r²SCAN, in our DFT code (3 atoms): 760 s on 16 vCPUs (Intel Xeon).", "HSE06 run on the free sheet of PbI₂ for its spin–orbit shifts, with the coupling, started from r²SCAN, in our DFT code (3 atoms): 3,174 s on 16 vCPUs (Intel Xeon)."]}